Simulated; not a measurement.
{"formula": "NaTiCl2F2", "space_group": "C2/c", "property": "altermagnetism and spin splitting", "method": {"name": "r²SCAN+U (U = 1.4 eV on Ti)", "program": "dft", "known_error": "Its classing of a given order agreed with a second analysis for all 137 antiferromagnets in our tests, and r²SCAN overstated the largest splitting by 40% in the one metal that we set against photoemission (Yang et al., arXiv:2405.12575)."}, "notes": ["These values belong to the calculated collinear order, which may well not be the real one, and another order would have others.", "In the calculated order, spins are opposed in all of the Ti–Ti pairs at 4.49 Å and in none at 5.92 Å. The real crystal's pattern can be another.", "The remaining notes are on the crystal's structure and ground state.", "In our tests on five chlorides and bromides, the gap in r²SCAN with a U was up to 1.5 eV too narrow. We have tested no fluoride, whose gap may be several eV too narrow.", "r²SCAN+U can choose the wrong magnetic order, or give one to a crystal that really has none.", "A U can give moments to a compound with one d electron that really has none, as it does the metal SrVO₃, and VO₂, whose ions really pair."], "caution": "Some of these results are doubtful; see the notes after them.", "structure": {"cell": {"a": 11.839, "b": 5.925, "c": 6.746, "beta": 91.6}, "sites": [["Na", "4e", 0, 0.0893, 0.25], ["Ti", "4c", 0.25, 0.25, 0], ["Cl", "8f", 0.1715, 0.4248, 0.3039], ["F", "8f", 0.11, 0.1026, 0.9711]], "relaxed_in": "r²SCAN+U (U = 1.4 eV on Ti)", "starting_structure": "a calculated one, made by putting other elements into a structure from the Materials Project or the Crystallography Open Database and relaxing it with the learned potential PET-OMat"}, "values": {"is_altermagnet": true, "largest_spin_moment_within_a_sphere_μB": 0.66, "wave_type": "d", "mean_splitting_in_the_top_1_eV_of_filled_states_eV": 0.019, "mean_splitting_in_the_bottom_1_eV_of_empty_states_eV": 0.032, "largest_splitting_in_those_filled_states_eV": 0.052, "is_clearly_below_other_sorts_of_order": false, "best_other_order_less_best_altermagnet_meV_per_magnetic_atom": 0.0}, "ground_state": {"method": "r²SCAN+U", "program": "dft", "energy_above_hull_meV_per_atom": 39, "magnetic_order": "antiferromagnetic", "kind_of_order_is_decided_in_this_method": false}, "notes_on_the_results": {"notes": ["It is an altermagnet, of d-wave type. No translation or inversion takes one spin's atoms to the other's, but a twofold rotation does. So the two spins' bands are split, with a sign that changes across two surfaces through Γ. Of the orders that were searched, the best that isn't an altermagnet lies within 0.5 meV per Ti of it, which is too close to rank. That compares the best order of each sort on the structure and k-points of the search's rougher runs, and so leaves out what each gains by relaxing. An order that alternates from cell to cell is no altermagnet. For each of the 5 distinct ways to double the cell, the one that is most like this order was also run, with no atom moved from this order's own relaxed structure. The lowest of those, which alternates across the (100) planes, lies within 0.5 meV per Ti of it, which is too close to rank. The energy that is given for the best other order counts the lowest of the doubled cells too.", "The splittings leave out spin–orbit coupling, and are between each band and the same band of the other spin at its k-point. A mean splitting is over a mesh of 1,009 k-points that is skewed to keep off the planes where symmetry allows no splitting. The largest splitting found in the top 1 eV of the filled states is 0.052 eV, between −0.14 and −0.09 eV from the valence top, at a point near k = (0.58, 0.29, −0.2). Bands are paired in order of energy, which understates a splitting where they cross. Here k is in the reciprocal axes of the conventional cell.", "The remaining notes are on the crystal's structure and ground state.", "Started from a learned potential's guess instead, DFT relaxes the crystal into another form, with space group C2/c and 17.89 Å³ per atom, which is 13 meV per atom lower, and which the energy above the hull doesn't count.", "The magnetic order is undecided, since the lowest states are too close to rank with confidence.", "The gap depends on the order: in r²SCAN+U and on the same k-points, another state, with a net moment of 1.0 μB per formula unit, has a gap that is 0.19 eV narrower."]}, "run_times": {"this_property": ["r²SCAN+U single point with band energies (12 atoms, 192 k-points, bands at 504 k-points, spin-polarised): 20 s on 16 vCPUs (AMD EPYC).", "r²SCAN+U single point, 6 runs (spin-polarised): from 12 s to 48 s (both of those: 24 atoms, 72 k-points) on 16 vCPUs, summing to 3.1 min.", "Together these used 55 vCPU-minutes."]}}